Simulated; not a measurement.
{"formula": "MgRh2Sn", "space_group": "P4/mmm", "property": "relaxed structure and formation energy", "method": {"name": "r²SCAN", "program": "dft", "known_error": "On alloys and other crystals with few anions or none in our tests, it missed measured formation enthalpies by 0.05 eV per atom and volumes by 1.5% on average. Its competing phases and elements may have used any of our builds. Put on one zero, their energies agreed within 0.13 meV per atom in nine of ten, but about one magnetic run in fifty ended in another state."}, "notes": ["A learned potential took the relaxation's first steps, and DFT finished it. No distortion of lower symmetry was looked for, except any that an order of spins or orbitals brings, so the crystal may be unstable against one.", "The values with spin–orbit coupling rest on a further run, with no atom moved. All the others leave it out.", "The hull is built from a list of measured and predicted phases of these elements, in the same method. Most of those were relaxed by a learned potential and then loosely by DFT, which in a few left the potential's cell as it was.", "In our tests the cohesive energies of 22 transition metals missed by 0.4 eV per atom on average, and a compound carries its elements' errors in proportion.", "The states at the Fermi level are averaged over about 0.1 eV.", "The formation energy is relative to hcp Mg, fcc Rh and grey Sn.", "r²SCAN puts grey tin, the reference for Sn, about 0.1 eV per atom too far below white tin, the metal (against the real difference in Mehl et al., arXiv:2010.07168). So a metal's formation energy can be about 0.1 eV too high for each Sn atom, as our fit to measured intermetallics also finds, with a wide scatter. That changes its energy above the hull only where elemental Sn is a competing phase."], "structure": {"cell": {"a": 4.354, "c": 3.285}, "sites": [["Mg", "1a", 0, 0, 0], ["Rh", "2e", 0, 0.5, 0.5], ["Sn", "1c", 0.5, 0.5, 0]], "relaxed_in": "r²SCAN", "before_relaxation": {"source": "a calculated one from the Open Quantum Materials Database", "space_group": "P4/mmm", "cell": {"a": 4.384, "c": 3.33}, "sites": [["Mg", "1a", 0, 0, 0], ["Rh", "2e", 0, 0.5, 0.5], ["Sn", "1c", 0.5, 0.5, 0]]}}, "values": {"formation_energy_eV_per_atom": -0.636, "energy_above_hull_meV_per_atom": 32, "cohesive_energy_eV_per_atom": 4.6, "band_gap_eV": 0.0, "states_at_fermi_level_per_eV_per_atom": 0.26, "unenhanced_sommerfeld_coefficient_mJ_per_K2_per_mol_of_atoms": 0.61, "density_g_per_cm3": 9.3, "volume_Å3_per_atom": 15.57, "magnetic_order": "none", "formation_energy_with_spin_orbit_eV_per_atom": -0.631, "band_gap_with_spin_orbit_eV": 0.0, "states_at_fermi_level_with_spin_orbit_per_eV_per_atom": 0.26, "dimensions_of_bonding": 3, "is_polar": false, "nearest_neighbours_Å": {"Mg–Rh": 2.73, "Rh–Sn": 2.73}, "neighbours": {"Mg": "8 Rh at 2.73 Å and 4 Sn at 3.08 Å", "Rh": "4 Mg at 2.73 Å, 4 Sn at 2.73 Å and 4 Rh at 3.08 Å", "Sn": "8 Rh at 2.73 Å and 4 Mg at 3.08 Å"}, "shortest_distances_of_other_pairs_Å": {"Mg–Mg": 3.29, "Sn–Sn": 3.29}, "lowest_mixture_of_other_formulas": [{"formula": "Mg2Rh3Sn", "space_group": "P-3m1", "share_of_atoms": 0.75, "formation_energy_eV_per_atom": -0.664, "structure_is_from": "OQMD"}, {"formula": "RhSn", "space_group": "Pnma", "share_of_atoms": 0.25, "formation_energy_eV_per_atom": -0.488, "structure_is_by_analogy": true}], "energy_above_that_mixture_meV_per_atom": -16}, "notes_on_the_results": {"notes": ["The crystal lies 32 meV per atom above another structure of this formula, one from the Materials Project in space group Fm-3m. That structure has a formation energy of −0.668 eV per atom and 15.5 Å³ per atom, and is listed with 4 atoms in its primitive cell. On its own mesh of k-points, that structure's gap is zero in r²SCAN.", "The RhSn in the mixture lies 27 meV per atom below a measured form, which is in space group P2_13 (COD 1538742).", "No lower state came from starting with parallel spins.", "Its electrons could fill whole bands, but these overlap the next by at least 0.94 eV."]}, "run_times": {"relaxation_and_ground_state": ["The learned potential PET-MAD, first guess at the structure, which DFT may not use (4 atoms): 13 s on 4 vCPUs (AMD EPYC).", "r²SCAN single point, 4 runs (4 atoms): from 8 s (144 k-points, spin-polarised) to 11 s (504 k-points, spin-polarised, light settings) on 4 vCPUs (Intel Xeon), summing to 38 s.", "r²SCAN relaxation (4 atoms, 588 k-points, 5 steps): 12 s on 4 vCPUs (Intel Xeon).", "r²SCAN relaxation (4 atoms, 3,380 k-points, 6 steps): 9 s on 16 vCPUs (AMD EPYC).", "r²SCAN single point with band energies (4 atoms, 686 k-points, bands at 312 k-points): 11 s on 4 vCPUs (AMD EPYC).", "r²SCAN single point with density of states (4 atoms, 2,662 k-points): 26 s on 4 vCPUs (Intel Xeon).", "r²SCAN+SOC single point with density of states (4 atoms, 2,662 k-points): 29 s on 16 vCPUs (Intel Xeon).", "Together these used 17 vCPU-minutes."]}}